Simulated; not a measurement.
{"formula": "MnIn2I4", "space_group": "P2_1/m", "property": "orbital make-up of the electronic states", "method": {"name": "r²SCAN+U+rVV10 (U = 1.7 eV on Mn), with Löwdin's projections of the states", "program": "our DFT code", "known_error": "In our tests on eleven compounds of Cr to Ni, VASP's U, which acts on other orbitals than our DFT code's, gave the d states 1 to 9 points more of the valence edge, in one made the lowest empty state another band's, and moved the d states' centre up by up to 0.4 eV and the anion's p down by up to 0.6 in the five where those were compared, while another choice of orbitals often changes a share by 10 to 60% of itself."}, "notes": ["Our DFT code projects the states on free atoms' orbitals, made orthogonal by Löwdin's method, and our own script averages over energy, so counts and shares are approximate.", "A shell's centre is the mean energy of the middle 80% of its filled states, over all its element's atoms, and its marks are the means around their 10% and 90% points. Its count includes its share of the bonds, so a formally empty shell has one too.", "Energies are from the valence-band top, and states are counted down to −12 eV, or −17 for In 5s, In 5p and I 5p. A shell may have gaps between its marks, so its centre is a mean and needn't be a level. Weight in a distant band can pull a mark far out, and the centre too.", "The U lowers the filled states of the shell that it acts on and raises the empty ones, so these figures depend on its size.", "The shares of the highest filled and the lowest empty state are means over any states that are degenerate with them. Those within 0.3 eV can differ, since a flatter band nearby can outweigh that state.", "The rest of the states lies in shells that aren't named, such as most elements' outer s, or in no orbital, as between the atoms. Most metals' empty p shells aren't projected on, so their neighbours' counts and shares take in part of that weight.", "These states are calculated without spin–orbit coupling, which would split I 5p and In 5p.", "The remaining notes are on the crystal's structure and ground state.", "In our tests on five chlorides and bromides, the gap in r²SCAN with a U was up to 1.5 eV too narrow.", "With spin–orbit coupling a gap in r²SCAN+U+rVV10 is usually too narrow, so it needn't be nearer the real one than the gap without.", "r²SCAN+U+rVV10 can choose the wrong magnetic order, or give one to a crystal that really has none."], "values": {"filled_shells": {"Mn 3d": {"electrons_per_atom": 5.2, "centre_eV": -4.24, "lower_mark_eV": -4.8, "upper_mark_eV": -2.0}, "In 5s": {"electrons_per_atom": 2.0, "centre_eV": -2.92, "lower_mark_eV": -4.9, "upper_mark_eV": -0.4}, "In 5p": {"electrons_per_atom": 1.0, "centre_eV": null, "lower_mark_eV": null, "upper_mark_eV": -1.4}, "I 5p": {"electrons_per_atom": 5.4, "centre_eV": -2.22, "lower_mark_eV": -4.2, "upper_mark_eV": -0.9}}, "shares_within_0.3_eV_of_the_valence_band_top_percent": {"I 5p": 57, "In 5s": 37, "Mn 3d": 2, "In 5p": 2, "the rest": 2}, "shares_within_0.3_eV_of_the_conduction_band_bottom_percent": {"In 5p": 53, "Mn 3d": 27, "I 5p": 6, "the rest": 14}, "shares_of_the_highest_filled_state_percent": {"I 5p": 56, "In 5s": 39, "Mn 3d": 3, "In 5p": 1, "the rest": 1}, "shares_of_the_lowest_empty_state_percent": {"In 5p": 59, "Mn 3d": 14, "I 5p": 6, "the rest": 21}}, "structure": {"cell": {"a": 7.759, "b": 7.964, "c": 9.341, "beta": 107.54}, "sites": [["Mn", "2e", 0.2265, 0.25, 0.3042], ["In", "2e", 0.7668, 0.25, 0.9401], ["In", "2e", 0.7679, 0.25, 0.4419], ["I", "2e", 0.4179, 0.25, 0.5977], ["I", "2e", 0.4273, 0.25, 0.1138], ["I", "4f", 0.0143, 0.0077, 0.7617]], "relaxed_in": "r²SCAN+U+rVV10 (U = 1.7 eV on Mn)", "starting_structure": "a calculated one from the Alexandria database"}, "ground_state": {"method": "r²SCAN+U+rVV10", "program": "our DFT code", "energy_above_hull_meV_per_atom": 55, "magnetic_order": "antiferromagnetic"}, "notes_on_the_results": {"notes": ["Part of In 5p lies far down, among the s bands, which pull its lower mark down to −12.5 eV, and can pull its centre too, which comes out at −3.96 eV, so neither is given as a value."]}, "run_times": {"this_property": ["Our DFT code, r²SCAN+U+rVV10 single point with density of states (14 atoms, 48 k-points, 392-point k-mesh for the density of states, spin-polarised): 5.4 min on 16 vCPUs (Intel Xeon)."]}}